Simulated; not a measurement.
{"formula": "Y4Rh3Ir", "space_group": "P4/mmm", "property": "plasma frequency and Fermi velocity", "method": {"name": "r²SCAN", "program": "The DFT code and BoltzTraP2 26.3.1", "known_error": "In our tests on 28 metals, its plasma frequencies missed the measured ones by 13% in the median and were mostly too high, most of all in the magnets Fe and FeSn, at 1.7 and 2.6 times the measured."}, "notes": ["BoltzTraP2 interpolated the bands from 15680 irreducible k-points. The sums over the Fermi surface are at 300 K, without spin–orbit coupling. The plasma frequency is Drude's, unscreened. All electrons are taken to have one mean free path λ, which isn't calculated. Correlations that make electrons heavier are left out."], "caution": "Some of these results are doubtful; see the notes after them.", "structure": {"cell": {"a": 4.832, "c": 6.83}, "sites": [["Y", "4i", 0, 0.5, 0.2511], ["Rh", "1a", 0, 0, 0], ["Rh", "1b", 0, 0, 0.5], ["Rh", "1c", 0.5, 0.5, 0], ["Ir", "1d", 0.5, 0.5, 0.5]], "relaxed_in": "r²SCAN", "starting_structure": "a calculated one from the Alexandria database"}, "values": {"plasma_frequency_eV": 3.98, "rms_fermi_velocity_1e5_m_per_s": 5.5, "resistivity_times_mean_free_path_1e-16_ohm_m2": 18.9, "lowest_plasma_frequency_eV": 3.97, "highest_plasma_frequency_eV": 4.0, "resistivity_times_mean_free_path_along_best_axis_1e-16_ohm_m2": 18.7, "resistivity_times_mean_free_path_along_worst_axis_1e-16_ohm_m2": 19.3}, "ground_state": {"method": "r²SCAN", "program": "dft", "energy_above_hull_meV_per_atom": 0, "magnetic_order": "none"}, "notes_on_the_results": {"notes": ["The plasma frequency is 3.97 eV in the ab plane and 4.00 along c, with a root mean square of 3.98. On their own k-mesh, these sums have 0.40 states per eV and atom at the Fermi level.", "The resistivity times λ is 18.7 × 10⁻¹⁶ Ω m² in the ab plane and 19.3 along c, with a harmonic mean of 18.9.", "These figures aren't quite converged: between the two densest k-meshes that were used, the lowest, the middle and the highest plasma frequency differ by 0.21, 0.21 and 0.02 eV, and their root mean square by 4%."]}, "run_times": {"this_property": ["r²SCAN single point with band energies, 2 runs (8 atoms, 256 k-points): 16 s (bands at 60 k-points) and 18 s (bands at 135 k-points) on 4 vCPUs (AMD EPYC).", "r²SCAN single point with band energies, 44 runs (8 atoms, 256 k-points): from 9 s (bands at 632 k-points) to 40 s (bands at 681 k-points) on 16 vCPUs, summing to 11 min.", "BoltzTraP2, band interpolation and Boltzmann transport, 5 runs (8 atoms): from 7 s (8 bands, 60 irreducible k-points) to 60 s (8 bands, 2,100 irreducible k-points) on 4 vCPUs (AMD EPYC), summing to 1.7 min.", "BoltzTraP2, band interpolation and Boltzmann transport, 2 runs (8 atoms, 8 bands): 3.4 min (5,684 irreducible k-points) and 23 min (15,680 irreducible k-points) on 32 vCPUs.", "Together these used 17 vCPU-hours."]}}